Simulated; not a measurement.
{"material": "amorphous Si₆₂Ge₂₄B₁₄ oxide", "family": "silicate glasses and oxynitrides", "design": {"base": "Si", "second": "B", "second_percent": 14, "third": "Ge", "third_percent": 24, "fourth": null, "fourth_percent": 0, "nitrogen": 0}, "nominal_atomic_percent": {"B": 4.78, "Ge": 8.19, "O": 65.87, "Si": 21.16}, "method": "One cell of this glass, which learned potentials quenched from the melt and DFT then relaxed. One cell's values scatter about the glass's. Springs kept the hot anions from pairing. So fast a quench leaves more disorder than a real glass has, and the composition may really crystallise or unmix. VASP then calculated the cells in r²SCAN+rVV10 at one k-point, without spin. A cell counts as relaxed if no force is over 0.15 eV/Å. A learned potential proposes how the ions follow a strain or a field, and directions in which it slides are pinned. That can leave one cell's modulus a fifth too high. The moduli are Voigt's averages, an upper bound. Neighbours are counted within 1.32 times the cation's usual distance to its three nearest anions, and their means are over the cations. The mean bond length averages each kind of bond's median. The formation energy is from the elements' crystals and molecules, whose runs had their own cutoff and k-meshes, with no correction. The electrons' responses are plain r²SCAN's. The spectrum is of independent electrons on a finer mesh, with the empty bands raised by HSE06's shift. Tauc's line is fitted where α is 30,000 to 100,000 per cm, and no gap is given where it ends well below the cells' lowest transitions. The index is at 633 nm, from ε∞ in a finite field, with that spectrum's dispersion.", "check_against_measurements": {"summary": "Against measurements on dense films and bulk glasses of oxides and oxynitrides, this method's mean error, and its root-mean-square error in a change, were: density 1% low and 5% (45 cases); Young's modulus 18% low and 21% (29 cases); index 1% high and 3% (34 cases); dielectric constant κ 3% low and 37% (76 cases); Tauc gap 13% low and 23% (31 cases, and 1 with no value). Over amorphous materials of all sorts, they were 1% high and 2% for 50 bond lengths, and 1% high and 13% for 53 coordination numbers. No formation energy or thermal conductivity was compared.", "properties": {"density": {"bar": "met", "least_change_taken_as_resolved": "12%"}, "Young's modulus": {"bar": "missed, with an error in a change of 21% (23% among films), against a bar of 11% and 64% for predicting no change", "least_change_taken_as_resolved": "26%"}, "refractive index": {"bar": "missed, with an error in a change of 4.1% among films, against a bar of 3.5% and 19% for predicting no change", "least_change_taken_as_resolved": "7%"}, "dielectric constant κ": {"bar": "missed, with an error in a change of 37% (45% among films), against a bar of 15% and 90% for predicting no change", "least_change_taken_as_resolved": "45%"}, "Tauc gap": {"bar": "missed, with an error in a change of 23%, against a bar of 9% and 39% for predicting no change", "least_change_taken_as_resolved": "26%"}, "mean bond length": {"bar": "missed, with an error in a change of 2.7% among films, against a bar of 2% and 22% for predicting no change", "least_change_taken_as_resolved": "4%"}, "mean coordination number": {"bar": "missed, with an error in a change of 13% (15% among films), against a bar of 10% and 69% for predicting no change", "least_change_taken_as_resolved": "17%"}}}, "atoms_in_the_cell": {"B": 4, "Ge": 8, "O": 64, "Si": 21}, "density_g_per_cm3": 2.66, "youngs_modulus_gpa": 64.006, "mean_coordination": 3.879, "mean_bond_length_angstrom": 1.63, "formation_energy_ev_per_atom": -2.605, "static_dielectric_constant": 4.3, "refractive_index": 1.519, "tauc_gap_ev": 6.466, "bulk_modulus_gpa": 40.842, "shear_modulus_gpa": 25.834, "electronic_dielectric_constant": 2.281, "hse06_gap_between_levels_at_gamma_ev": 6.397, "failures": [], "structure_from_the_learned_potential": {"cubic_cell_side_angstrom": 11.201, "positions_angstrom": {"B": [[0.59, 7.068, 11.011], [3.836, 7.261, 1.608], [10.946, 5.176, 8.076], [2.768, 10.17, 4.208]], "Ge": [[6.401, 10.652, 1.906], [1.928, 4.097, 6.686], [1.567, 3.234, 3.879], [6.714, 7.034, 6.365], [6.239, 6.354, 1.356], [9.965, 9.074, 10.761], [9.021, 4.952, 1.817], [5.058, 3.24, 0.984]], "O": [[4.669, 2.166, 2.354], [1.502, 8.019, 10.68], [7.437, 0.795, 9.911], [7.816, 7.987, 7.314], [2.685, 3.695, 5.14], [0.026, 4.492, 9.218], [3.33, 7.052, 8.963], [6.833, 7.666, 4.734], [3.533, 3.304, 0.103], [0.94, 6.716, 4.23], [9.7, 5.891, 5.213], [5.238, 6.725, 7.178], [2.895, 7.429, 6.361], [8.431, 8.817, 9.996], [10.368, 5.641, 2.658], [5.04, 7.268, 2.279], [8.229, 3.505, 2.439], [8.929, 8.689, 3.209], [0.638, 5.251, 7.031], [0.176, 4.112, 4.46], [7.828, 6.196, 2.036], [4.113, 9.429, 7.435], [0.257, 8.287, 2.343], [8.267, 9.788, 5.429], [7.283, 0.938, 2.175], [3.454, 9.576, 9.909], [6.637, 7.051, 10.999], [5.254, 0.19, 8.636], [6.916, 9.541, 0.702], [9.734, 1.514, 3.022], [9.889, 1.666, 7.986], [3.916, 7.49, 0.267], [6.403, 2.823, 11.173], [9.717, 5.746, 7.865], [3.291, 4.916, 7.424], [2.425, 9.064, 3.496], [5.902, 8.996, 9.43], [3.334, 0.076, 3.613], [4.746, 10.95, 1.435], [0.703, 0.15, 7.644], [9.894, 9.934, 1.091], [7.402, 5.454, 6.396], [5.392, 4.842, 1.489], [10.872, 10.497, 3.572], [2.55, 10.111, 5.558], [2.13, 3.709, 2.315], [1.429, 8.972, 7.746], [2.641, 6.96, 2.202], [9.741, 4.583, 0.26], [10.054, 9.427, 7.304], [10.474, 7.412, 11.024], [10.565, 1.102, 5.564], [7.649, 10.504, 7.819], [1.128, 2.59, 7.094], [8.913, 1.978, 0.461], [2.459, 1.247, 1.314], [8.307, 3.214, 9.332], [6.515, 9.851, 3.434], [0.848, 3.141, 0.105], [9.028, 3.597, 6.632], [10.993, 9.964, 9.687], [7.199, 1.804, 7.493], [0.948, 5.773, 0.044], [1.077, 1.57, 3.733]], "Si": [[1.571, 7.743, 3.118], [8.981, 5.217, 6.501], [8.545, 1.948, 2.043], [2.207, 2.831, 0.931], [8.583, 2.61, 7.833], [3.757, 0.788, 2.204], [8.475, 9.428, 6.992], [0.039, 4.482, 10.839], [6.836, 0.519, 8.431], [10.908, 5.639, 4.174], [0.163, 9.914, 8.116], [11.185, 1.446, 7.035], [6.943, 8.596, 10.592], [10.839, 0.864, 3.993], [10.268, 9.36, 2.57], [7.647, 8.973, 4.182], [4.674, 9.887, 8.873], [2.706, 9.007, 6.741], [7.777, 2.249, 10.538], [3.044, 8.023, 10.22], [3.675, 6.499, 7.47]]}}, "structure_relaxed_by_dft": {"cubic_cell_side_angstrom": 11.179, "positions_angstrom": {"B": [[0.578, 7.051, 11.009], [3.835, 7.251, 1.615], [10.928, 5.187, 8.055], [2.769, 10.143, 4.19]], "Ge": [[6.388, 10.617, 1.89], [1.929, 4.095, 6.669], [1.57, 3.228, 3.862], [6.698, 7.011, 6.355], [6.223, 6.35, 1.348], [9.94, 9.062, 10.743], [9.0, 4.949, 1.811], [5.041, 3.241, 0.978]], "O": [[4.656, 2.161, 2.345], [1.49, 8.006, 10.678], [7.421, 0.802, 9.894], [7.807, 7.962, 7.301], [2.688, 3.701, 5.121], [0.034, 4.497, 9.191], [3.313, 7.043, 8.958], [6.812, 7.64, 4.723], [3.524, 3.284, 0.077], [0.943, 6.704, 4.228], [9.68, 5.892, 5.201], [5.234, 6.712, 7.194], [2.898, 7.399, 6.347], [8.417, 8.805, 9.954], [10.355, 5.63, 2.646], [5.044, 7.275, 2.287], [8.201, 3.503, 2.432], [8.906, 8.664, 3.197], [0.641, 5.257, 7.003], [0.172, 4.098, 4.452], [7.809, 6.194, 2.043], [4.104, 9.41, 7.418], [0.257, 8.267, 2.332], [8.245, 9.765, 5.417], [7.27, 0.926, 2.162], [3.433, 9.574, 9.891], [6.63, 7.013, 10.953], [5.236, 0.202, 8.623], [6.907, 9.483, 0.708], [9.711, 1.517, 3.031], [9.88, 1.653, 7.985], [3.918, 7.496, 0.274], [6.407, 2.842, 11.161], [9.698, 5.764, 7.85], [3.284, 4.898, 7.437], [2.428, 9.048, 3.463], [5.881, 8.976, 9.408], [3.337, 0.075, 3.603], [4.735, 10.923, 1.412], [0.724, 0.146, 7.637], [9.871, 9.927, 1.093], [7.388, 5.432, 6.38], [5.346, 4.853, 1.481], [10.845, 10.47, 3.577], [2.531, 10.07, 5.538], [2.12, 3.697, 2.29], [1.422, 8.935, 7.732], [2.642, 6.929, 2.202], [9.71, 4.575, 0.25], [10.034, 9.416, 7.291], [10.436, 7.398, 11.017], [10.553, 1.095, 5.564], [7.619, 10.484, 7.801], [1.135, 2.59, 7.088], [8.912, 1.97, 0.465], [2.448, 1.232, 1.3], [8.303, 3.219, 9.316], [6.495, 9.83, 3.426], [0.832, 3.12, 0.088], [9.045, 3.599, 6.632], [10.975, 9.953, 9.676], [7.194, 1.811, 7.475], [0.94, 5.755, 0.062], [1.082, 1.561, 3.719]], "Si": [[1.573, 7.722, 3.108], [8.97, 5.216, 6.492], [8.526, 1.943, 2.045], [2.195, 2.812, 0.906], [8.581, 2.609, 7.822], [3.749, 0.781, 2.19], [8.456, 9.409, 6.982], [0.032, 4.469, 10.81], [6.817, 0.529, 8.413], [10.89, 5.63, 4.166], [0.169, 9.893, 8.106], [11.177, 1.44, 7.032], [6.933, 8.562, 10.555], [10.821, 0.861, 3.991], [10.246, 9.338, 2.567], [7.625, 8.948, 4.17], [4.657, 9.876, 8.858], [2.698, 8.977, 6.726], [7.775, 2.254, 10.523], [3.03, 8.019, 10.214], [3.669, 6.48, 7.474]]}}, "run_times": ["melt and quench on the learned potential PET-MAD-S 1.6 (with VASP's single points, to correct its pressure), 6 runs (97 to 102 atoms): 7,859 to 9,323 s each on 4 vCPUs (AMD EPYC).", "r²SCAN+rVV10 relaxation in VASP, 6 runs (97 to 102 atoms): 608 to 1,764 s each on 16 vCPUs (AMD EPYC, Intel Xeon).", "r²SCAN response to a field in VASP, 4 runs (97 to 102 atoms): 900 to 2,322 s each on 16 vCPUs (AMD EPYC, Intel Xeon).", "r²SCAN+rVV10 force constants in VASP, 4 runs (97 to 102 atoms): 886 to 2,723 s each on 16 vCPUs (AMD EPYC, Intel Xeon).", "r²SCAN+rVV10 elastic constants in VASP, 5 runs (97 to 102 atoms): 1,452 to 3,715 s each on 16 vCPUs (AMD EPYC, Intel Xeon).", "HSE06 levels in VASP, 4 runs (97 to 102 atoms): 176 to 258 s each on 16 vCPUs (AMD EPYC).", "r²SCAN optical spectrum in VASP, 4 runs (97 to 102 atoms): 579 to 1,012 s each on 16 vCPUs (AMD EPYC, Intel Xeon).", "r²SCAN response to a field in VASP (again, by damped steps, as the Born charges had missed their sum rule), 2 runs (97 to 100 atoms): 1,639 to 2,908 s each on 16 vCPUs (AMD EPYC, Intel Xeon).", "r²SCAN+rVV10 elastic constants in VASP, with no result: 2,100 s on 16 vCPUs (AMD EPYC)."]}